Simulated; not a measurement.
{"formula": "LaCo2Zn2", "space_group": "C2/m", "property": "altermagnetism and spin splitting", "method": {"name": "r²SCAN", "program": "dft", "known_error": "Its classing of a given order agreed with a second analysis for all 137 antiferromagnets in our tests, so it is as sure as the calculated order and structure."}, "notes": ["The remaining notes are on the crystal's structure and ground state.", "r²SCAN puts the magnetic metals Cr, Fe and Co too low in energy beside many of their compounds, so one that has been made can seem unstable, most of all where that element is among its competing phases.", "r²SCAN can give a metal moments that are too large, or that the real one lacks, and can choose the wrong order."], "values": {"is_altermagnet": false, "largest_spin_moment_within_a_sphere_μB": 1.43}, "structure": {"cell": {"a": 10.088, "b": 3.981, "c": 4.737, "beta": 104.99}, "sites": [["La", "2a", 0, 0, 0], ["Co", "4i", 0.261, 0, 0.8951], ["Zn", "4i", 0.3292, 0, 0.4316]], "relaxed_in": "r²SCAN", "starting_structure": "a calculated one from the Alexandria database"}, "ground_state": {"method": "r²SCAN", "program": "dft", "energy_above_hull_meV_per_atom": 157, "magnetic_order": "antiferromagnetic"}, "notes_on_the_results": {"notes": ["In the calculated order, spins are parallel out to 4.19 Å, and opposed in all of the Co–Co pairs at 4.66 Å and in none at 4.74 Å. The real crystal's pattern can be another.", "It isn't an altermagnet, since a translation takes one spin's atoms to the other's, which makes the two spins' bands the same at every k-point. None of the orders that were searched is one."]}}